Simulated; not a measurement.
{"series": "Ions by the loss of H from SbH₃₋ₙ(tBu)ₙ, in the gas", "what_changes": "the number of H ligands that tBu replaces, n", "about": "These values are gathered from the members' own records, and the series may have further members that aren't given here. A pair of members is compared in the methods that have both. The methods disagree on it if two put it in opposite orders, each by more than any stated margin, and it's otherwise too close to tell if one is within that margin. Signs are counted likewise. A percentage is null where the mean size is within the margin. Agreement between methods doesn't show that they're right.", "quantities": [{"quantity": "the threshold at 0 K of dissociative attachment, with the electron on what is lost, in eV", "methods_and_checks": ["A threshold is the least energy that an electron has to bring for the parts at rest, with no barrier or resonance calculated, and a negative one means that the step gives out energy. Single points in PySCF, in a triple-zeta basis with diffuse functions (quadruple zeta for CCSD(T)), on ωB97X-D3(BJ) structures, with a shared spin–orbit shift and, unless the value is vertical, zero-point energy. A member may never have been made. Each ion has the lowest form that any start reached. Other isomers weren't searched for, and may lie lower. Thresholds of attachment aren't checked against measurements."], "members": [{"member": "e⁻ + SbH3 → SbH2 + H⁻", "ωB97M-V": 2.01, "PBE0-D3(BJ)": 2.13, "r²SCAN-D4": 2.05, "B2GP-PLYP-D3(BJ)": 2.19, "CCSD(T)": 2.05}, {"member": "e⁻ + SbH2(tBu) → SbH(tBu) + H⁻", "ωB97M-V": 2.04, "PBE0-D3(BJ)": 2.14, "r²SCAN-D4": 2.06, "B2GP-PLYP-D3(BJ)": 2.22, "CCSD(T)": 2.08}, {"member": "e⁻ + SbH(tBu)2 → Sb(tBu)2 + H⁻", "ωB97M-V": 2.07, "PBE0-D3(BJ)": 2.16, "r²SCAN-D4": 2.08, "B2GP-PLYP-D3(BJ)": 2.25, "CCSD(T)": 2.11}], "agreement": {"margin": 0.05, "all methods": {"on_each_member's_sign": {"agree": 3, "disagree": 0}, "on_each_pair's_order": {"agree": 0, "disagree": 0, "too_close_to_tell": 3}}, "PBE0-D3(BJ) against ωB97M-V": {"on_each_member's_sign": {"agree": 3, "disagree": 0}, "on_each_pair's_order": {"agree": 0, "disagree": 0, "too_close_to_tell": 3}, "mean_difference": 0.103, "mean_absolute_difference_as_percent_of_the_mean_size": 5.1, "mean_absolute_difference_in_changes_between_members_as_percent_of_their_mean_size": null}, "r²SCAN-D4 against ωB97M-V": {"on_each_member's_sign": {"agree": 3, "disagree": 0}, "on_each_pair's_order": {"agree": 0, "disagree": 0, "too_close_to_tell": 3}, "mean_difference": 0.0233, "mean_absolute_difference_as_percent_of_the_mean_size": 1.1, "mean_absolute_difference_in_changes_between_members_as_percent_of_their_mean_size": null}, "B2GP-PLYP-D3(BJ) against ωB97M-V": {"on_each_member's_sign": {"agree": 3, "disagree": 0}, "on_each_pair's_order": {"agree": 1, "disagree": 0, "too_close_to_tell": 2}, "mean_difference": 0.18, "mean_absolute_difference_as_percent_of_the_mean_size": 8.8, "mean_absolute_difference_in_changes_between_members_as_percent_of_their_mean_size": null}, "CCSD(T) against ωB97M-V": {"on_each_member's_sign": {"agree": 3, "disagree": 0}, "on_each_pair's_order": {"agree": 1, "disagree": 0, "too_close_to_tell": 2}, "mean_difference": 0.04, "mean_absolute_difference_as_percent_of_the_mean_size": 2.0, "mean_absolute_difference_in_changes_between_members_as_percent_of_their_mean_size": null}}}, {"quantity": "the threshold at 0 K of dissociative ionisation, in eV", "methods_and_checks": ["A threshold is the least energy that an electron has to bring for the parts at rest, with no barrier or resonance calculated, and a negative one means that the step gives out energy. Single points in PySCF, in a triple-zeta basis with diffuse functions (quadruple zeta for CCSD(T)), on ωB97X-D3(BJ) structures, with a shared spin–orbit shift and, unless the value is vertical, zero-point energy. A member may never have been made. Each ion has the lowest form that any start reached. Other isomers weren't searched for, and may lie lower. The check that follows covers only the members that are marked as within it. On 16 measured thresholds of dissociative ionisation (of halomethanes, three hydrides and three carbonyls), ωB97M-V is off by a mean of 0.25 eV (2.1%), which passes the limit of 3% that was set beforehand, as do its trends."], "members": [{"member": "e⁻ + SbH3 → SbH2⁺ + H + 2 e⁻", "ωB97M-V": 11.41, "PBE0-D3(BJ)": 11.45, "r²SCAN-D4": 11.6, "B2GP-PLYP-D3(BJ)": 11.31, "CCSD(T)": 11.37}, {"member": "e⁻ + SbH2(tBu) → SbH(tBu)⁺ (rearranged) + H + 2 e⁻", "note": "SbH(tBu)⁺ has 1 new Sb–C contact at a bonding distance (2.46 Å). So this value isn't comparable with an intact ion's.", "ωB97M-V": 10.33, "PBE0-D3(BJ)": 10.21, "r²SCAN-D4": 10.3, "B2GP-PLYP-D3(BJ)": 10.26, "CCSD(T)": 10.38}, {"member": "e⁻ + SbH(tBu)2 → Sb(tBu)2⁺ + H + 2 e⁻", "ωB97M-V": 9.8, "PBE0-D3(BJ)": 9.66, "r²SCAN-D4": 9.76, "B2GP-PLYP-D3(BJ)": 9.74, "CCSD(T)": 9.89}], "agreement": {"margin": 0.05, "all methods": {"on_each_member's_sign": {"agree": 3, "disagree": 0}, "on_each_pair's_order": {"agree": 3, "disagree": 0}}, "PBE0-D3(BJ) against ωB97M-V": {"on_each_member's_sign": {"agree": 3, "disagree": 0}, "on_each_pair's_order": {"agree": 3, "disagree": 0}, "mean_difference": -0.0733, "mean_absolute_difference_as_percent_of_the_mean_size": 1.0, "mean_absolute_difference_in_changes_between_members_as_percent_of_their_mean_size": 11.2}, "r²SCAN-D4 against ωB97M-V": {"on_each_member's_sign": {"agree": 3, "disagree": 0}, "on_each_pair's_order": {"agree": 3, "disagree": 0}, "mean_difference": 0.04, "mean_absolute_difference_as_percent_of_the_mean_size": 0.8, "mean_absolute_difference_in_changes_between_members_as_percent_of_their_mean_size": 14.3}, "B2GP-PLYP-D3(BJ) against ωB97M-V": {"on_each_member's_sign": {"agree": 3, "disagree": 0}, "on_each_pair's_order": {"agree": 3, "disagree": 0}, "mean_difference": -0.0767, "mean_absolute_difference_as_percent_of_the_mean_size": 0.7, "mean_absolute_difference_in_changes_between_members_as_percent_of_their_mean_size": 2.5}, "CCSD(T) against ωB97M-V": {"on_each_member's_sign": {"agree": 3, "disagree": 0}, "on_each_pair's_order": {"agree": 3, "disagree": 0}, "mean_difference": 0.0333, "mean_absolute_difference_as_percent_of_the_mean_size": 0.6, "mean_absolute_difference_in_changes_between_members_as_percent_of_their_mean_size": 8.1}}}, {"quantity": "the threshold at 0 K of dissociative attachment, with the electron on what remains, in eV", "methods_and_checks": ["A threshold is the least energy that an electron has to bring for the parts at rest, with no barrier or resonance calculated, and a negative one means that the step gives out energy. Single points in PySCF, in a triple-zeta basis with diffuse functions (quadruple zeta for CCSD(T)), on ωB97X-D3(BJ) structures, with a shared spin–orbit shift and, unless the value is vertical, zero-point energy. A member may never have been made. Each ion has the lowest form that any start reached. Other isomers weren't searched for, and may lie lower. Thresholds of attachment aren't checked against measurements."], "members": [{"member": "e⁻ + SbH3 → SbH2⁻ + H", "ωB97M-V": 1.46, "PBE0-D3(BJ)": 1.41, "r²SCAN-D4": 1.45, "B2GP-PLYP-D3(BJ)": 1.46, "CCSD(T)": 1.44}, {"member": "e⁻ + SbH2(tBu) → SbH(tBu)⁻ + H", "ωB97M-V": 1.58, "PBE0-D3(BJ)": 1.56, "r²SCAN-D4": 1.58, "B2GP-PLYP-D3(BJ)": 1.57, "CCSD(T)": 1.53}, {"member": "e⁻ + SbH(tBu)2 → Sb(tBu)2⁻ + H", "ωB97M-V": 1.68, "PBE0-D3(BJ)": 1.68, "r²SCAN-D4": 1.67, "B2GP-PLYP-D3(BJ)": 1.66, "CCSD(T)": 1.61}], "agreement": {"margin": 0.05, "all methods": {"on_each_member's_sign": {"agree": 3, "disagree": 0}, "on_each_pair's_order": {"agree": 3, "disagree": 0}}, "PBE0-D3(BJ) against ωB97M-V": {"on_each_member's_sign": {"agree": 3, "disagree": 0}, "on_each_pair's_order": {"agree": 3, "disagree": 0}, "mean_difference": -0.0233, "mean_absolute_difference_as_percent_of_the_mean_size": 1.5, "mean_absolute_difference_in_changes_between_members_as_percent_of_their_mean_size": 22.7}, "r²SCAN-D4 against ωB97M-V": {"on_each_member's_sign": {"agree": 3, "disagree": 0}, "on_each_pair's_order": {"agree": 3, "disagree": 0}, "mean_difference": -0.00667, "mean_absolute_difference_as_percent_of_the_mean_size": 0.4, "mean_absolute_difference_in_changes_between_members_as_percent_of_their_mean_size": 4.5}, "B2GP-PLYP-D3(BJ) against ωB97M-V": {"on_each_member's_sign": {"agree": 3, "disagree": 0}, "on_each_pair's_order": {"agree": 3, "disagree": 0}, "mean_difference": -0.01, "mean_absolute_difference_as_percent_of_the_mean_size": 0.6, "mean_absolute_difference_in_changes_between_members_as_percent_of_their_mean_size": 9.1}, "CCSD(T) against ωB97M-V": {"on_each_member's_sign": {"agree": 3, "disagree": 0}, "on_each_pair's_order": {"agree": 3, "disagree": 0}, "mean_difference": -0.0467, "mean_absolute_difference_as_percent_of_the_mean_size": 3.0, "mean_absolute_difference_in_changes_between_members_as_percent_of_their_mean_size": 22.7}}}]}